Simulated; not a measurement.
{"formula": "Ca6CuN", "space_group": "C2/m", "property": "one free layer's structure and bands, and the energy to peel it off the crystal", "method": {"name": "r²SCAN+rVV10", "program": "dft", "known_error": "Layers with moments or a Hubbard U are all but untested against measurement, and in our tests of r²SCAN+rVV10 on others its exfoliation energies lay within the wide scatter of measurements for three crystals and 35% under the one measurement for a fourth, and of gapless layers only graphene has been compared, whose work function it put 0.3 eV too low."}, "notes": ["The layer's values leave out spin–orbit coupling.", "r²SCAN can give a metal moments that the real one lacks, so the layer's may be false, and so may the bands that it has with them.", "The layer was relaxed with about 14 Å of vacuum between its images, keeping its symmetry, and wasn't tested for distortions or unstable vibrations. Its cell is converged to about 0.3% by its stress, with any steps made between relaxations in fixed cells.", "The space group and the ground state are the bulk crystal's, as are the sizes of the errors in the later notes, though their warnings about the method hold for the layer too."], "caution": "Some of these results are doubtful; see the notes after them.", "structure": {"free_layer": {"layer_group_in_its_standard_setting": "cmmm", "cell": {"a": 6.581, "b": 6.581, "gamma": 104.44}, "columns": ["element", "x", "y", "height_Å"], "atoms": [["Ca", 0.2786, 0.2786, -1.699], ["Ca", 0.7214, 0.7214, -1.699], ["Ca", 0.2682, 0.7318, 0.0], ["Ca", 0.7318, 0.2682, 0.0], ["Ca", 0.2786, 0.2786, 1.699], ["Ca", 0.7214, 0.7214, 1.699], ["Cu", 0.0, 0.0, 0.0], ["N", 0.5, 0.5, 0.0]], "relaxed_in": "r²SCAN+rVV10"}, "bulk_crystal": {"cell": {"a": 6.802, "b": 11.387, "c": 6.552, "beta": 106.24}, "sites": [["Ca", "4i", 0.2518, 0, 0.7031], ["Ca", "8j", 0.1973, 0.3481, 0.7391], ["Cu", "2a", 0, 0, 0], ["N", "2d", 0, 0.5, 0.5]], "relaxed_in": "r²SCAN+rVV10", "starting_structure": "a calculated one from the Alexandria database"}}, "values": {"exfoliation_energy_meV_per_Å2": 65.7, "exfoliation_energy_meV_per_atom": 351, "layer_band_gap_eV": 0.0, "layer_states_at_fermi_level_per_eV_per_atom": 0.49, "layer_work_function_eV": 2.96, "layer_magnetic_order": "ferromagnetic", "layer_net_moment_μB_per_formula_unit": 1.4, "layer_thickness_between_outermost_nuclei_Å": 3.4, "layer_strain_when_freed_percent": {"least": -3.4, "greatest": 1.4}, "layer_spacing_in_the_crystal_Å": 5.69, "shortest_contact_between_layers_Å": 3.98}, "ground_state": {"method": "r²SCAN+rVV10", "program": "dft", "energy_above_hull_meV_per_atom": 81, "magnetic_order": "none"}, "notes_on_the_results": {"notes": ["Those differ slightly, which adds to the error of any difference between the runs, and can by itself fail a check.", "Unlike the crystal, the free layer has moments, from a start with parallel spins, which alone was tried.", "The shortest contact between the crystal's layers is Ca–Ca, which may be partly a chemical bond, unlike those in the van der Waals crystals of our tests."]}, "run_times": {"this_property": ["r²SCAN+rVV10 single point, 9 runs (8 atoms): from 15 s (72 k-points, cell with vacuum) to 44 s (864 k-points) on 16 vCPUs, summing to 4.4 min.", "r²SCAN+rVV10 relaxation in a fixed cell, 5 runs (8 atoms, 72 k-points, spin-polarised, cell with vacuum): from 44 s (5 steps) to 68 s (4 steps) on 16 vCPUs, summing to 4.3 min.", "r²SCAN+rVV10 relaxation in a fixed cell, 5 runs (8 atoms, 72 k-points, spin-polarised, cell with vacuum): from 2.7 min (4 steps) to 19 min (6 steps) on 16 vCPUs, summing to 41 min.", "r²SCAN+rVV10 relaxation in a fixed cell, with its SCF unconverged (8 atoms, 72 k-points, spin-polarised, cell with vacuum): 5.2 min on 16 vCPUs (Intel Xeon).", "r²SCAN+rVV10 single point (8 atoms, 81 k-points, spin-polarised, cell with vacuum): 4.8 min on 16 vCPUs (AMD EPYC).", "r²SCAN+rVV10 single point with band energies, 2 runs (8 atoms, 81 k-points, spin-polarised, cell with vacuum): 82 s (bands at 78 k-points) and 99 s (bands at 34 k-points) on 16 vCPUs (AMD EPYC).", "Together these used 17 vCPU-hours."]}}